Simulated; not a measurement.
{"formula": "YbMnF5", "space_group": "C2/c", "property": "Bader charges", "method": {"name": "r²SCAN+U (U = 1.7 eV on Mn), with Bader's analysis of the density", "program": "our DFT code", "known_error": "In our tests on over 100 crystals, our DFT code's and VASP's mean charges of an element differed by 0.01 e in the median, and by about 0.3 e at most, in perchlorates, where our DFT code's match a calculation with all the electrons."}, "notes": ["A Bader charge is not an oxidation state: in a salt it's usually smaller, and in an alloy it also counts how the atoms share the space.", "Our own script averages the atoms' charges, and gives any maximum of the density on a bond between two like atoms of a non-metal or metalloid to those atoms.", "The values leave out spin–orbit coupling.", "The remaining notes are on the crystal's structure and ground state.", "r²SCAN binds trivalent Yb too weakly, by about 0.6 eV for each Yb atom beyond its usual error, and divalent YbCl₂ by 0.4, in our tests against measurement. It also puts Yb's filled 4f levels too high, which narrows the gap of a compound of divalent Yb or closes it.", "Beside the open 4f shell of trivalent Ce, Eu or Yb, the gap in r²SCAN+U usually opens at the 4f levels, and was 4 to 8 times too narrow in our tests on five oxides.", "r²SCAN+U can choose the wrong magnetic order, or give one to a crystal that really has none."], "caution": "The crystal's structure or ground state is in some doubt; see the notes after the results.", "structure": {"cell": {"a": 8.987, "b": 6.778, "c": 7.527, "beta": 113.84}, "sites": [["Yb", "4e", 0, 0.4501, 0.25], ["Mn", "4a", 0, 0, 0], ["F", "4e", 0, 0.1198, 0.25], ["F", "8f", 0.0134, 0.3171, 0.964], ["F", "8f", 0.2434, 0.0342, 0.6282]], "relaxed_in": "r²SCAN+U (U = 1.7 eV on Mn)", "starting_structure": "a guess, made by putting other elements into another crystal's structure, and relaxing or resizing it with learned potentials"}, "values": {"mean_charges_e": {"Yb": 2.27, "Mn": 1.74, "F": -0.8}, "mean_basin_volumes_Å3": {"Yb": 12.4, "Mn": 9.8, "F": 16.2}}, "ground_state": {"method": "r²SCAN+U", "program": "our DFT code", "energy_above_hull_meV_per_atom": 41, "magnetic_order": "ferrimagnetic", "kind_of_order_is_decided_in_this_method": false}, "notes_on_the_results": {"notes": ["The remaining notes are on the crystal's structure and ground state.", "Learned potentials relaxed some other structures of this formula and put them higher, and DFT didn't calculate them, so one may still be lower.", "The magnetic order is undecided, since the lowest states are too close to rank with confidence.", "The gap depends on the order: in r²SCAN+U and on the same k-points, another state, with opposed spins and no net moment, has a gap that is 0.06 eV wider."]}, "run_times": {"this_property": ["Our DFT code, r²SCAN+U single point with Bader charges (14 atoms, 192 k-points, spin-polarised): 31 s on 16 vCPUs (AMD EPYC)."]}}